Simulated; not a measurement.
{"formula": "TaRu3", "space_group": "R-3m", "property": "plasma frequency and Fermi velocity", "method": {"name": "r²SCAN", "program": "The DFT code and BoltzTraP2 26.3.1", "known_error": "In our tests on 28 metals, its plasma frequencies missed the measured ones by 13% in the median and were mostly too high, most of all in the magnets Fe and FeSn, at 1.7 and 2.6 times the measured."}, "notes": ["BoltzTraP2 interpolated the bands from 1030 irreducible k-points. The sums over the Fermi surface are at 300 K, without spin–orbit coupling. The plasma frequency is Drude's, unscreened. All electrons are taken to have one mean free path λ, which isn't calculated. Correlations that make electrons heavier are left out."], "structure": {"cell": {"a": 5.517, "c": 19.825}, "sites": [["Ta", "3a", 0, 0, 0], ["Ta", "6c", 0, 0, 0.2252], ["Ru", "9e", 0.5, 0, 0], ["Ru", "18h", 0.1665, 0.8335, 0.1124]], "relaxed_in": "r²SCAN", "starting_structure": "a calculated one from the Alexandria database"}, "values": {"plasma_frequency_eV": 4.17, "rms_fermi_velocity_1e5_m_per_s": 2.97, "resistivity_times_mean_free_path_1e-16_ohm_m2": 9.73, "lowest_plasma_frequency_eV": 3.97, "highest_plasma_frequency_eV": 4.27, "resistivity_times_mean_free_path_along_best_axis_1e-16_ohm_m2": 9.62, "resistivity_times_mean_free_path_along_worst_axis_1e-16_ohm_m2": 9.79}, "ground_state": {"method": "r²SCAN", "program": "dft", "energy_above_hull_meV_per_atom": 67, "magnetic_order": "none"}, "notes_on_the_results": {"notes": ["The plasma frequency is 4.27 eV in the ab plane and 3.97 along c, with a root mean square of 4.17. On their own k-mesh, these sums have 1.10 states per eV and atom at the Fermi level.", "The resistivity times λ is 9.79 × 10⁻¹⁶ Ω m² in the ab plane and 9.62 along c, with a harmonic mean of 9.73."]}, "run_times": {"this_property": ["r²SCAN single point with band energies (12 atoms, 245 k-points, bands at 58 k-points): 19 s on 4 vCPUs (AMD EPYC).", "r²SCAN single point with band energies, 7 runs (12 atoms, 245 k-points): from 10 s (bands at 144 k-points) to 23 s (bands at 515 k-points) on 16 vCPUs (AMD EPYC), summing to 1.9 min.", "BoltzTraP2, band interpolation and Boltzmann transport, 4 runs (12 atoms): from 5 s (14 bands, 58 irreducible k-points) to 12 s (15 bands, 1,030 irreducible k-points) on 4 vCPUs (AMD EPYC), summing to 31 s.", "Together these used 33 vCPU-minutes."]}}